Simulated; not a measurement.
{"formula": "AgPO2F2", "space_group": "C2/c", "property": "electric field gradients and quadrupole couplings", "method": {"name": "r²SCAN", "program": "dft", "known_error": "In our tests on 74 crystals, 83 quadrupole couplings of various elements lay typically 10% from the measured ones, and within 25% four times in five, though small ones can be far off."}, "notes": ["The gradients are for atoms at rest. Vzz is the tensor's principal value of largest size. A coupling is the size of eQVzz/h, for the isotope's tabulated quadrupole moment Q (Stone, IAEA, INDC(NDS)-0833, 2021). A site's number counts its element's sites in the structure's order.", "The remaining notes are on the crystal's structure and ground state.", "r²SCAN puts Cu's and Ag's filled d levels too high, so such a compound's gap is typically 0.8 to 1.5 eV too narrow, and can close."], "values": {"sites": {"Ag1": {"Vzz_1e21_V_per_m2": 8.98, "asymmetry": 0.65}, "Ag2": {"Vzz_1e21_V_per_m2": 8.83, "asymmetry": 0.22}, "P1": {"Vzz_1e21_V_per_m2": -8.17, "asymmetry": 0.58}, "P2": {"Vzz_1e21_V_per_m2": -7.88, "asymmetry": 0.56}, "P3": {"Vzz_1e21_V_per_m2": -7.73, "asymmetry": 0.6}, "O1": {"Vzz_1e21_V_per_m2": 7.98, "asymmetry": 0.12, "Vzz_axis": "towards a neighbouring P", "isotope": "17O", "quadrupole_coupling_size_MHz": 4.94, "highest_NQR_line_MHz": 1.48}, "O2": {"Vzz_1e21_V_per_m2": 8.6, "asymmetry": 0.31, "Vzz_axis": "towards a neighbouring P", "isotope": "17O", "quadrupole_coupling_size_MHz": 5.32, "highest_NQR_line_MHz": 1.57}, "O3": {"Vzz_1e21_V_per_m2": 7.97, "asymmetry": 0.19, "Vzz_axis": "towards a neighbouring P", "isotope": "17O", "quadrupole_coupling_size_MHz": 4.94, "highest_NQR_line_MHz": 1.47}, "O4": {"Vzz_1e21_V_per_m2": 8.44, "asymmetry": 0.35, "Vzz_axis": "towards a neighbouring P", "isotope": "17O", "quadrupole_coupling_size_MHz": 5.22, "highest_NQR_line_MHz": 1.53}, "F1": {"Vzz_1e21_V_per_m2": 17.2, "asymmetry": 0.05}, "F2": {"Vzz_1e21_V_per_m2": 17.0, "asymmetry": 0.05}, "F3": {"Vzz_1e21_V_per_m2": 17.3, "asymmetry": 0.08}, "F4": {"Vzz_1e21_V_per_m2": 17.2, "asymmetry": 0.05}}}, "structure": {"cell": {"a": 11.615, "b": 24.221, "c": 5.985, "beta": 116.49}, "sites": [["Ag", "8f", 0.0715, 0.0585, 0.0291], ["Ag", "8f", 0.1634, 0.1875, 0.8926], ["P", "4e", 0, 0.1882, 0.25], ["P", "4e", 0, 0.6851, 0.25], ["P", "8f", 0.241, 0.0686, 0.687], ["O", "8f", 0.0034, 0.1574, 0.0375], ["O", "8f", 0.123, 0.2838, 0.8693], ["O", "8f", 0.1351, 0.0383, 0.4774], ["O", "8f", 0.2202, 0.0899, 0.8991], ["F", "8f", 0.0065, 0.3565, 0.559], ["F", "8f", 0.1136, 0.2297, 0.355], ["F", "8f", 0.1367, 0.4673, 0.2137], ["F", "8f", 0.2163, 0.3831, 0.4291]], "relaxed_in": "r²SCAN", "starting_structure": "a calculated one from the Materials Project"}, "ground_state": {"method": "r²SCAN", "program": "dft", "energy_above_hull_meV_per_atom": 0, "magnetic_order": "none"}, "notes_on_the_results": {"notes": ["By Löwdin's projections, O1's p orbital along the axis of Vzz holds 1.58 electrons, and the two across it 1.77 each on average; O2's p orbital along the axis of Vzz holds 1.58 electrons, and the two across it 1.78 each on average; O4's p orbital along the axis of Vzz holds 1.57 electrons, and the two across it 1.77 each on average. These counts move charge from anions to cations, so they compare only between sites with like neighbours, and to about 0.03 electron. In our tests such counts followed large changes of a gradient, but not always those of about 10%."]}, "run_times": {"this_property": ["r²SCAN single point with electric field gradients (48 atoms, 63 k-points): 22 s on 16 vCPUs (AMD EPYC).", "r²SCAN single point (48 atoms, 63 k-points): 34 s on 16 vCPUs (AMD EPYC).", "Together these used 15 vCPU-minutes."]}}